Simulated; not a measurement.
{"material": "HfGa₃ on Cd₂SeTe(110)", "family": "metallic compounds on III–V and II–VI semiconductors", "design": {"semiconductor": "Cd2SeTe", "face": "(110)", "contact": "HfGa3"}, "name": "HfGa₃ on Cd₂SeTe(110)", "semiconductor": "Cd2SeTe", "semiconductor_face": "(110)", "contact": "HfGa3", "contact_structure": "relaxed from COD 1522705", "contact_space_group": "I4/mmm", "spin": "none, so any magnetic order is left out", "terminating_element": null, "segregated_element": null, "method": "Periodic cells of alternating semiconductor and contact, each with two interfaces and its own orientation of the contact, which takes the strain. The learned potential PET-MAD chose each cell's endings and arrangement. Our DFT code then relaxed all but the semiconductor's middle in r²SCAN (PAW, 480 eV). A barrier joins r²SCAN's Fermi level to the bulk's HSE06 band edges through the electrostatic potential in that middle, with spin–orbit coupling in the valence edge. It and the interface energy are means of the cell's two interfaces. The interface energy is against the bulk semiconductor and the strained contact, whose strain energy is the learned potential's, at the chemical potentials given, which are in the middle of any range that is left free, and against the pure element for any added atoms. That with no reservoir has each cell at the potentials that favour it least, of those that the two crystals allow with the difference between the two mixed elements held as given. A relaxation has settled once its forces are under 0.12 eV/Å and the next step promises under 0.03 eV, or once they are under 0.35 eV/Å and two steps have gained under 0.03 eV.", "check_against_measurements": {"summary": "This method failed its comparison with measurements on such contacts. Against 47 published barriers of cleanly laid contacts on III–V crystals, nearly all pure metals and two on an antimony-covered face, it was 0.30 eV off (root mean square), and 0.19 eV too low on average. The difference between two contacts on one crystal was 0.22 eV off, which is worse than the 0.17 eV of predicting none, though the difference between two semiconductors under one metal did beat that. These compounds, the ordered alloys and interface energies are unchecked. So these values are this method's, and aren't known to be a real contact's.", "properties": {}}, "notes": ["every interface is clean and at 0 K; the search lets the outer 3 to 4 Å of each crystal mix, which for a reactive metal can take up most or all of the contact, as that may be only 11 Å thick", "the search is short and can miss the lowest arrangement, and the barriers have no image lowering or band bending", "the k-mesh is shifted to leave out the zone's centre, so states at a band's very edge aren't sampled; a negative barrier means that the Fermi level lies in the band, and its size is rough", "VASP supplied the band edges' small steps from the k-mesh to the true extrema, and the spin–orbit shift", "the two mixed elements' chemical potentials differ as the energies of formation of CdSe and CdTe do, or as nearly as the contact allows", "Cd₂SeTe is an ordered crystal, which stands for the alloy with equal parts", "a parent compound's calculated gap is 0.2 to 0.4 eV too narrow, so this crystal's is probably narrower than the real alloy's", "the comparison with measurements above has no II–VI crystal; in a separate one, electron barriers on ZnS, ZnTe and CdTe were nearly 0.4 eV too low"], "caution": "Some of these results are doubtful; see the notes after them.", "electron_barrier_eV": -0.14, "hole_barrier_eV": 1.24, "hse06_band_gap_eV": 1.1, "interface_energy_J_per_m2": 0.85, "interface_energy_with_no_reservoir_J_per_m2": 1.31, "values_are": "means over the cells", "cells_without_a_result": 0, "barrier_standard_error_eV": 0.08, "barrier_standard_error_is": "from these cells' scatter", "chemical_potentials_against_the_elements_eV": {"Cd": -0.55, "Se": -0.95, "Te": -0.55, "Hf": -0.82, "Ga": -0.28}, "cells": [{"contact_face": "(101)", "contact_strains_percent": [2.4, -2.1], "area_angstrom2": 113.9, "formula": "Cd45Ga65Hf24Se25Te25", "electron_barrier_eV": -0.35, "hole_barrier_eV": 1.44, "interface_energy_J_per_m2": 0.81, "rough_electron_barriers_at_the_semiconductors_upper_and_lower_faces_from_the_field_in_its_middle_eV": [-0.15, -0.55], "k_mesh": [4, 2, 1], "largest_force_eV_per_angstrom": 0.093, "relaxation_settled": true, "thickest_mixed_layer_angstrom": 0.0, "contact_atoms": 89, "contact_atoms_over_3.6_angstrom_from_the_semiconductors": 64, "structure_from_the_learned_potential": {"lattice_angstrom": [[4.501, 6.324, 0.0], [-13.502, 6.324, 0.0], [-5.621, 1.492, 41.172]], "species": ["Ga", "Ga", "Ga", "Ga", "Ga", "Ga", "Ga", "Ga", "Ga", "Ga", "Ga", "Ga", "Hf", "Hf", "Hf", "Hf", "Hf", "Hf", "Ga", "Ga", "Ga", "Ga", "Ga", "Ga", "Se", "Se", "Se", "Se", "Te", "Cd", "Se", "Cd", "Te", "Te", "Te", "Te", "Cd", "Cd", "Cd", "Cd", "Se", "Cd", "Se", "Cd", "Se", "Cd", "Se", "Cd", "Cd", "Te", "Cd", "Te", "Cd", "Te", "Cd", "Te", "Se", "Cd", "Se", "Cd", "Se", "Cd", "Se", "Cd", "Cd", "Te", "Cd", "Te", "Cd", "Te", "Cd", "Te", "Se", "Cd", "Se", "Cd", "Se", "Cd", "Se", "Cd", "Cd", "Te", "Cd", "Te", "Cd", "Te", "Cd", "Te", "Se", "Cd", "Se", "Cd", "Se", "Cd", "Se", "Cd", "Cd", "Te", "Cd", "Cd", "Te", "Cd", "Te", "Te", "Cd", "Cd", "Cd", "Se", "Se", "Se", "Se", "Cd", "Te", "Cd", "Cd", "Te", "Cd", "Te", "Te", "Ga", "Ga", "Ga", "Ga", "Ga", "Hf", "Hf", "Hf", "Hf", "Hf", "Hf", "Ga", "Ga", "Ga", "Ga", "Ga", "Ga", "Ga", "Ga", "Ga", "Ga", "Ga", "Ga", "Ga", "Ga", "Ga", "Ga", "Ga", "Ga", "Hf", "Hf", "Hf", "Hf", "Hf", "Hf", "Ga", "Ga", "Ga", "Ga", "Ga", "Ga", "Ga", "Ga", "Ga", "Ga", "Ga", "Ga", "Ga", "Ga", "Ga", "Ga", "Ga", "Ga", "Hf", "Hf", "Hf", "Hf", "Hf", "Hf", "Ga", "Ga", "Ga", "Ga", "Ga", "Ga"], "cartesian_positions_angstrom": [[0.619, 2.554, -16.329], [-6.171, 5.658, -16.311], [-9.224, 10.2, -16.159], [-9.975, 4.689, -16.194], [-2.452, 6.927, -16.154], [-3.254, 1.542, -16.152], [-4.838, 8.354, -15.398], [-8.588, 7.326, -15.42], [-12.367, 6.185, -15.385], [1.905, 5.217, -15.36], [-1.792, 4.197, -15.349], [-5.556, 3.015, -15.291], [-1.037, 1.486, -14.521], [-10.882, 8.825, -14.462], [-4.191, 5.584, -14.422], [-7.874, 4.584, -14.418], [-7.218, 9.845, -14.325], [-0.51, 6.67, -14.163], [-6.561, 7.191, -13.921], [-10.341, 6.232, -13.834], [-3.424, 2.926, -13.778], [0.271, 4.07, -13.734], [-2.91, 8.412, -13.643], [3.772, 5.375, -13.513], [0.774, 2.026, -12.568], [-6.062, 5.246, -12.498], [-2.634, 6.398, -12.447], [-9.258, 9.644, -12.419], [-9.716, 4.46, -12.072], [-2.42, 1.184, -11.954], [0.376, 5.518, -11.66], [-6.851, 8.382, -11.58], [-11.238, 8.046, -9.27], [-2.254, 8.186, -9.328], [-2.266, 1.647, -9.135], [-6.79, 7.783, -8.915], [-0.132, 6.368, -8.993], [-9.229, 6.478, -8.357], [0.059, 0.32, -8.425], [-4.268, 6.622, -8.4], [-8.978, 4.593, -6.63], [-6.804, 9.625, -6.72], [-4.461, 4.686, -6.691], [-6.66, 3.113, -6.856], [-9.058, 11.018, -6.706], [2.167, 3.174, -6.849], [0.002, 4.79, -6.82], [-2.178, 3.272, -6.758], [-9.002, 6.213, -4.5], [-6.751, 7.905, -4.5], [-4.501, 6.213, -4.5], [-2.25, 7.905, -4.5], [-9.002, 12.537, -4.5], [-11.252, 7.905, -4.5], [0.0, 6.213, -4.5], [-2.25, 1.58, -4.5], [-9.002, 4.744, -2.25], [-6.751, 9.598, -2.25], [-4.501, 4.744, -2.25], [-6.751, 3.273, -2.25], [-9.002, 11.068, -2.25], [2.25, 3.273, -2.25], [0.0, 4.744, -2.25], [-2.25, 3.273, -2.25], [-9.002, 6.213, 0.0], [-6.751, 7.905, 0.0], [-4.501, 6.213, 0.0], [-2.25, 7.905, 0.0], [-9.002, 12.537, 0.0], [-11.252, 7.905, 0.0], [0.0, 6.213, 0.0], [-2.25, 1.58, 0.0], [-9.002, 4.744, 2.25], [-6.751, 9.598, 2.25], [-4.501, 4.744, 2.25], [-6.751, 3.273, 2.25], [-9.002, 11.068, 2.25], [2.25, 3.273, 2.25], [0.0, 4.744, 2.25], [-2.25, 3.273, 2.25], [-9.002, 6.213, 4.5], [-6.751, 7.905, 4.5], [-4.501, 6.213, 4.5], [-2.25, 7.905, 4.5], [-9.002, 12.537, 4.5], [-11.252, 7.905, 4.5], [0.0, 6.213, 4.5], [-2.25, 1.58, 4.5], [-8.983, 4.713, 6.725], [-6.77, 9.595, 6.753], [-4.468, 4.723, 6.712], [-6.715, 3.25, 6.754], [-9.052, 11.032, 6.738], [2.194, 3.263, 6.734], [-0.012, 4.776, 6.787], [-2.22, 3.23, 6.773], [-4.55, 6.285, 8.852], [-11.316, 7.735, 8.88], [0.032, 6.339, 8.977], [-8.942, 6.237, 8.908], [-2.254, 7.956, 9.059], [-9.04, 12.356, 9.06], [-2.166, 1.599, 9.102], [-6.765, 7.999, 9.076], [-2.361, 3.665, 10.97], [-6.603, 3.565, 11.075], [2.117, 3.127, 11.033], [-4.52, 5.111, 11.185], [-9.053, 10.734, 11.208], [0.071, 4.799, 11.234], [-8.997, 4.831, 11.217], [-6.618, 9.492, 11.506], [-11.886, 7.466, 13.235], [-9.108, 6.328, 13.395], [-9.564, 11.807, 13.585], [-6.154, 7.712, 13.773], [0.704, 5.201, 13.823], [-2.219, 8.77, 13.854], [-2.89, 3.355, 13.88], [-2.331, 1.219, 15.186], [-1.609, 6.584, 15.13], [1.204, 2.751, 15.386], [-8.496, 9.956, 15.39], [-9.222, 4.698, 15.468], [-4.178, 8.304, 15.971], [-11.617, 6.189, 15.986], [-4.849, 3.045, 16.044], [-7.808, 7.264, 16.081], [-1.16, 4.09, 16.097], [2.622, 5.115, 16.178], [-10.224, 8.691, 16.869], [-3.406, 5.581, 16.86], [-0.375, 1.36, 16.939], [0.316, 6.708, 16.926], [-7.174, 4.454, 16.949], [-6.445, 9.747, 16.968], [-5.666, 6.54, 17.531], [-2.059, 7.992, 17.728], [-2.772, 2.68, 17.773], [-9.57, 6.042, 17.834], [-8.765, 11.26, 17.84], [0.847, 4.123, 17.975], [-8.154, 8.521, 18.719], [-4.404, 9.575, 18.683], [-11.908, 7.491, 18.709], [-1.494, 5.364, 18.732], [2.374, 6.441, 18.773], [-5.147, 4.246, 18.753], [-7.488, 5.835, 19.604], [-3.782, 6.863, 19.601], [-6.742, 11.092, 19.629], [-0.755, 2.635, 19.624], [-10.503, 10.026, 19.6], [-0.009, 7.919, 19.621], [-6.094, 8.341, 20.446], [-2.338, 9.4, 20.475], [-9.831, 7.286, 20.502], [0.658, 5.183, 20.532], [4.417, 6.23, 20.503], [-3.096, 4.127, 20.498], [-8.424, 9.762, 21.361], [-9.15, 4.441, 21.335], [1.319, 2.398, 21.38], [-1.702, 6.641, 21.359], [-2.45, 1.412, 21.408], [-5.46, 5.643, 21.409], [-7.801, 7.088, 22.288], [-4.066, 8.134, 22.262], [-11.53, 6.017, 22.24], [-1.048, 3.928, 22.286], [2.708, 4.969, 22.257], [-4.815, 2.882, 22.236], [-7.146, 4.352, 23.185], [-3.375, 5.425, 23.155], [-6.382, 9.63, 23.157], [-0.402, 1.169, 23.162], [-10.128, 8.573, 23.161], [0.357, 6.458, 23.139], [-5.735, 6.941, 24.074], [-1.996, 7.968, 23.996], [-9.456, 5.841, 24.017], [1.01, 3.744, 24.038], [-8.724, 11.103, 24.022], [-2.723, 2.68, 24.029]]}, "structure_relaxed_in_r2scan": {"lattice_angstrom": [[4.501, 6.324, 0.0], [-13.502, 6.324, 0.0], [-5.609, 1.461, 41.181]], "species": ["Ga", "Ga", "Ga", "Ga", "Ga", "Ga", "Ga", "Ga", "Ga", "Ga", "Ga", "Ga", "Hf", "Hf", "Hf", "Hf", "Hf", "Hf", "Ga", "Ga", "Ga", "Ga", "Ga", "Ga", "Se", "Se", "Se", "Se", "Te", "Cd", "Se", "Cd", "Te", "Te", "Te", "Te", "Cd", "Cd", "Cd", "Cd", "Se", "Cd", "Se", "Cd", "Se", "Cd", "Se", "Cd", "Cd", "Te", "Cd", "Te", "Cd", "Te", "Cd", "Te", "Se", "Cd", "Se", "Cd", "Se", "Cd", "Se", "Cd", "Cd", "Te", "Cd", "Te", "Cd", "Te", "Cd", "Te", "Se", "Cd", "Se", "Cd", "Se", "Cd", "Se", "Cd", "Cd", "Te", "Cd", "Te", "Cd", "Te", "Cd", "Te", "Se", "Cd", "Se", "Cd", "Se", "Cd", "Se", "Cd", "Cd", "Te", "Cd", "Cd", "Te", "Cd", "Te", "Te", "Cd", "Cd", "Cd", "Se", "Se", "Se", "Se", "Cd", "Te", "Cd", "Cd", "Te", "Cd", "Te", "Te", "Ga", "Ga", "Ga", "Ga", "Ga", "Hf", "Hf", "Hf", "Hf", "Hf", "Hf", "Ga", "Ga", "Ga", "Ga", "Ga", "Ga", "Ga", "Ga", "Ga", "Ga", "Ga", "Ga", "Ga", "Ga", "Ga", "Ga", "Ga", "Ga", "Hf", "Hf", "Hf", "Hf", "Hf", "Hf", "Ga", "Ga", "Ga", "Ga", "Ga", "Ga", "Ga", "Ga", "Ga", "Ga", "Ga", "Ga", "Ga", "Ga", "Ga", "Ga", "Ga", "Ga", "Hf", "Hf", "Hf", "Hf", "Hf", "Hf", "Ga", "Ga", "Ga", "Ga", "Ga", "Ga"], "cartesian_positions_angstrom": [[0.62, 2.653, -16.302], [-6.201, 5.783, -16.263], [-9.226, 10.167, -16.168], [-9.963, 4.676, -16.196], [-2.46, 6.939, -16.129], [-3.266, 1.544, -16.155], [-4.867, 8.34, -15.364], [-8.568, 7.335, -15.38], [-12.388, 6.215, -15.437], [1.907, 5.227, -15.368], [-1.813, 4.192, -15.338], [-5.572, 3.047, -15.339], [-1.024, 1.524, -14.51], [-10.87, 8.831, -14.417], [-4.192, 5.578, -14.378], [-7.85, 4.61, -14.368], [-7.23, 9.839, -14.316], [-0.539, 6.657, -14.126], [-6.568, 7.181, -13.792], [-10.372, 6.141, -13.891], [-3.475, 2.871, -13.766], [0.288, 4.027, -13.754], [-2.896, 8.391, -13.674], [3.841, 5.362, -13.591], [0.793, 1.984, -12.545], [-6.034, 5.19, -12.455], [-2.675, 6.432, -12.383], [-9.296, 9.691, -12.355], [-9.671, 4.61, -11.931], [-2.37, 1.05, -11.995], [0.337, 5.486, -11.658], [-6.776, 8.574, -11.578], [-11.258, 8.027, -9.25], [-2.255, 8.192, -9.303], [-2.272, 1.637, -9.144], [-6.798, 7.731, -8.948], [-0.136, 6.361, -9.016], [-9.234, 6.39, -8.472], [0.034, 0.306, -8.405], [-4.274, 6.602, -8.42], [-8.995, 4.595, -6.629], [-6.799, 9.577, -6.779], [-4.452, 4.682, -6.679], [-6.67, 3.136, -6.856], [-9.048, 10.998, -6.686], [2.17, 3.178, -6.865], [0.004, 4.791, -6.808], [-2.171, 3.259, -6.792], [-9.002, 6.213, -4.5], [-6.751, 7.905, -4.5], [-4.501, 6.213, -4.5], [-2.25, 7.905, -4.5], [-9.002, 12.537, -4.5], [-11.252, 7.905, -4.5], [0.0, 6.213, -4.5], [-2.25, 1.58, -4.5], [-9.002, 4.744, -2.25], [-6.751, 9.598, -2.25], [-4.501, 4.744, -2.25], [-6.751, 3.273, -2.25], [-9.002, 11.068, -2.25], [2.25, 3.273, -2.25], [0.0, 4.744, -2.25], [-2.25, 3.273, -2.25], [-9.002, 6.213, 0.0], [-6.751, 7.905, 0.0], [-4.501, 6.213, 0.0], [-2.25, 7.905, 0.0], [-9.002, 12.537, 0.0], [-11.252, 7.905, 0.0], [0.0, 6.213, 0.0], [-2.25, 1.58, 0.0], [-9.002, 4.744, 2.25], [-6.751, 9.598, 2.25], [-4.501, 4.744, 2.25], [-6.751, 3.273, 2.25], [-9.002, 11.068, 2.25], [2.25, 3.273, 2.25], [0.0, 4.744, 2.25], [-2.25, 3.273, 2.25], [-9.002, 6.213, 4.5], [-6.751, 7.905, 4.5], [-4.501, 6.213, 4.5], [-2.25, 7.905, 4.5], [-9.002, 12.537, 4.5], [-11.252, 7.905, 4.5], [0.0, 6.213, 4.5], [-2.25, 1.58, 4.5], [-8.988, 4.714, 6.708], [-6.777, 9.614, 6.758], [-4.464, 4.714, 6.686], [-6.718, 3.262, 6.764], [-9.058, 11.034, 6.716], [2.189, 3.271, 6.746], [-0.014, 4.782, 6.773], [-2.214, 3.232, 6.794], [-4.549, 6.278, 8.832], [-11.325, 7.747, 8.875], [0.019, 6.326, 8.988], [-8.967, 6.222, 8.914], [-2.26, 7.964, 9.049], [-9.044, 12.352, 9.051], [-2.175, 1.589, 9.1], [-6.776, 7.982, 9.037], [-2.347, 3.66, 10.987], [-6.618, 3.578, 11.096], [2.112, 3.119, 11.068], [-4.516, 5.101, 11.143], [-9.062, 10.739, 11.175], [0.069, 4.805, 11.216], [-9.022, 4.814, 11.189], [-6.643, 9.481, 11.472], [-11.906, 7.466, 13.199], [-9.178, 6.287, 13.407], [-9.611, 11.806, 13.577], [-6.191, 7.732, 13.714], [0.677, 5.194, 13.842], [-2.213, 8.75, 13.82], [-2.858, 3.319, 13.86], [-2.404, 1.2, 15.216], [-1.596, 6.612, 15.201], [1.219, 2.738, 15.358], [-8.488, 10.007, 15.428], [-9.224, 4.712, 15.534], [-4.181, 8.322, 15.925], [-11.595, 6.212, 16.005], [-4.858, 3.047, 16.024], [-7.79, 7.26, 16.023], [-1.163, 4.085, 16.093], [2.623, 5.09, 16.184], [-10.228, 8.662, 16.859], [-3.444, 5.615, 16.929], [-0.398, 1.343, 16.914], [0.321, 6.695, 16.976], [-7.123, 4.524, 16.979], [-6.45, 9.748, 17.01], [-5.704, 6.767, 17.638], [-2.077, 8.059, 17.754], [-2.79, 2.734, 17.791], [-9.541, 6.066, 17.858], [-8.757, 11.286, 17.86], [0.875, 4.011, 17.944], [-8.156, 8.515, 18.735], [-4.381, 9.602, 18.709], [-11.903, 7.49, 18.73], [-1.459, 5.384, 18.736], [2.369, 6.442, 18.771], [-5.107, 4.293, 18.761], [-7.464, 5.826, 19.624], [-3.764, 6.872, 19.615], [-6.73, 11.088, 19.631], [-0.758, 2.636, 19.621], [-10.488, 10.007, 19.585], [-0.0, 7.937, 19.622], [-6.086, 8.345, 20.449], [-2.33, 9.4, 20.494], [-9.83, 7.291, 20.521], [0.669, 5.189, 20.519], [4.426, 6.242, 20.518], [-3.073, 4.131, 20.518], [-8.438, 9.803, 21.378], [-9.152, 4.495, 21.374], [1.318, 2.422, 21.398], [-1.68, 6.627, 21.356], [-2.44, 1.388, 21.391], [-5.431, 5.587, 21.406], [-7.787, 7.078, 22.268], [-4.048, 8.135, 22.255], [-11.527, 6.02, 22.286], [-1.039, 3.914, 22.279], [2.718, 4.954, 22.252], [-4.79, 2.859, 22.277], [-7.139, 4.345, 23.21], [-3.352, 5.422, 23.155], [-6.385, 9.61, 23.169], [-0.404, 1.163, 23.176], [-10.109, 8.561, 23.173], [0.376, 6.434, 23.157], [-5.726, 6.911, 24.043], [-2.007, 7.957, 23.984], [-9.46, 5.816, 24.034], [1.032, 3.715, 24.045], [-8.727, 11.087, 24.017], [-2.718, 2.656, 24.023]]}}, {"contact_face": "(101)", "contact_strains_percent": [2.7, -2.4], "area_angstrom2": 113.9, "formula": "Cd42Ga67Hf24Se23Te24", "electron_barrier_eV": -0.14, "hole_barrier_eV": 1.24, "interface_energy_J_per_m2": 0.93, "rough_electron_barriers_at_the_semiconductors_upper_and_lower_faces_from_the_field_in_its_middle_eV": [-0.08, -0.2], "k_mesh": [4, 2, 1], "largest_force_eV_per_angstrom": 0.08, "relaxation_settled": true, "thickest_mixed_layer_angstrom": 1.0, "contact_atoms": 91, "contact_atoms_over_3.6_angstrom_from_the_semiconductors": 61, "structure_from_the_learned_potential": {"lattice_angstrom": [[4.501, 6.324, 0.0], [-13.502, 6.324, 0.0], [-2.52, -0.862, 39.529]], "species": ["Ga", "Ga", "Ga", "Ga", "Ga", "Ga", "Ga", "Ga", "Ga", "Ga", "Ga", "Ga", "Hf", "Hf", "Hf", "Hf", "Hf", "Hf", "Ga", "Ga", "Ga", "Ga", "Ga", "Ga", "Ga", "Se", "Cd", "Se", "Cd", "Se", "Te", "Te", "Te", "Te", "Cd", "Cd", "Cd", "Cd", "Se", "Cd", "Se", "Cd", "Se", "Cd", "Se", "Cd", "Cd", "Te", "Cd", "Te", "Cd", "Te", "Cd", "Te", "Se", "Cd", "Se", "Cd", "Se", "Cd", "Se", "Cd", "Cd", "Te", "Cd", "Te", "Cd", "Te", "Cd", "Te", "Se", "Cd", "Se", "Cd", "Se", "Cd", "Se", "Cd", "Cd", "Te", "Cd", "Te", "Cd", "Te", "Cd", "Te", "Se", "Cd", "Se", "Cd", "Se", "Cd", "Se", "Cd", "Cd", "Cd", "Cd", "Te", "Te", "Cd", "Te", "Te", "Se", "Cd", "Se", "Se", "Se", "Cd", "Cd", "Cd", "Ga", "Te", "Te", "Ga", "Ga", "Ga", "Te", "Te", "Ga", "Ga", "Hf", "Hf", "Hf", "Hf", "Hf", "Hf", "Ga", "Ga", "Ga", "Ga", "Ga", "Ga", "Ga", "Ga", "Ga", "Ga", "Ga", "Ga", "Ga", "Ga", "Ga", "Ga", "Ga", "Ga", "Hf", "Hf", "Hf", "Hf", "Hf", "Hf", "Ga", "Ga", "Ga", "Ga", "Ga", "Ga", "Ga", "Ga", "Ga", "Ga", "Ga", "Ga", "Ga", "Ga", "Ga", "Ga", "Ga", "Ga", "Hf", "Hf", "Hf", "Hf", "Hf", "Hf", "Ga", "Ga", "Ga", "Ga", "Ga", "Ga"], "cartesian_positions_angstrom": [[-2.497, 9.116, -15.439], [-10.176, 7.045, -15.398], [-7.977, 10.366, -15.315], [-2.022, 1.895, -15.285], [-5.186, 6.26, -15.28], [0.185, 5.106, -15.22], [-13.089, 6.691, -14.614], [-0.252, 7.748, -14.474], [-2.608, 4.539, -14.424], [-10.893, 9.879, -14.412], [-5.518, 8.896, -14.432], [-7.865, 5.579, -14.424], [-8.532, 8.326, -13.697], [-5.396, 4.175, -13.614], [-3.27, 7.193, -13.605], [-0.221, 3.014, -13.471], [2.073, 6.195, -13.457], [-10.717, 5.175, -13.455], [-3.619, 9.869, -12.821], [-1.05, 5.907, -12.729], [-3.134, 2.569, -12.705], [-6.405, 6.994, -12.727], [-9.081, 10.859, -12.693], [-11.156, 7.873, -12.719], [0.048, 0.612, -12.03], [-4.585, 5.859, -11.616], [-1.379, 8.554, -11.51], [0.676, 4.789, -11.479], [-7.269, 9.272, -11.212], [-9.607, 4.626, -11.081], [-2.312, 1.778, -9.291], [-11.238, 8.14, -9.276], [-2.086, 7.788, -8.91], [-6.937, 7.858, -8.831], [0.262, 6.167, -8.78], [-9.264, 6.235, -8.847], [-4.528, 6.441, -8.832], [-0.009, 0.392, -8.623], [-9.02, 4.691, -6.72], [-6.805, 9.656, -6.672], [-4.492, 4.757, -6.775], [-6.718, 3.286, -6.737], [-9.03, 11.137, -6.786], [2.299, 3.183, -6.812], [0.018, 4.615, -6.694], [-2.295, 3.164, -6.838], [-9.002, 6.213, -4.5], [-6.751, 7.905, -4.5], [-4.501, 6.213, -4.5], [-2.25, 7.905, -4.5], [-9.002, 12.537, -4.5], [-11.252, 7.905, -4.5], [0.0, 6.213, -4.5], [-2.25, 1.58, -4.5], [-9.002, 4.744, -2.25], [-6.751, 9.598, -2.25], [-4.501, 4.744, -2.25], [-6.751, 3.273, -2.25], [-9.002, 11.068, -2.25], [2.25, 3.273, -2.25], [0.0, 4.744, -2.25], [-2.25, 3.273, -2.25], [-9.002, 6.213, 0.0], [-6.751, 7.905, 0.0], [-4.501, 6.213, 0.0], [-2.25, 7.905, 0.0], [-9.002, 12.537, 0.0], [-11.252, 7.905, 0.0], [0.0, 6.213, 0.0], [-2.25, 1.58, 0.0], [-9.002, 4.744, 2.25], [-6.751, 9.598, 2.25], [-4.501, 4.744, 2.25], [-6.751, 3.273, 2.25], [-9.002, 11.068, 2.25], [2.25, 3.273, 2.25], [0.0, 4.744, 2.25], [-2.25, 3.273, 2.25], [-9.002, 6.213, 4.5], [-6.751, 7.905, 4.5], [-4.501, 6.213, 4.5], [-2.25, 7.905, 4.5], [-9.002, 12.537, 4.5], [-11.252, 7.905, 4.5], [0.0, 6.213, 4.5], [-2.25, 1.58, 4.5], [-9.039, 4.781, 6.801], [-6.759, 9.579, 6.766], [-4.545, 4.734, 6.722], [-6.816, 3.291, 6.733], [-8.993, 11.067, 6.763], [2.324, 3.139, 6.859], [0.049, 4.625, 6.649], [-2.276, 3.306, 6.687], [0.02, 6.185, 8.759], [-13.426, 6.333, 8.91], [-4.572, 6.261, 8.892], [-2.273, 1.56, 8.874], [-2.232, 7.812, 8.915], [-9.055, 6.205, 9.098], [-6.809, 7.933, 9.094], [-11.219, 8.023, 9.31], [-0.039, 4.688, 10.986], [-2.344, 3.338, 11.014], [-8.745, 4.4, 11.129], [-9.044, 11.126, 11.154], [-4.537, 4.836, 11.154], [-6.457, 2.979, 11.22], [-6.741, 9.696, 11.267], [2.273, 3.295, 11.849], [-5.375, 6.212, 13.192], [-10.203, 7.027, 13.207], [-1.942, 1.617, 13.244], [-0.519, 5.316, 13.318], [-8.983, 12.36, 13.349], [-8.113, 5.359, 13.401], [-1.673, 8.316, 13.954], [-6.817, 9.372, 14.136], [1.608, 4.016, 14.456], [-3.502, 5.044, 14.605], [-4.316, 7.783, 15.239], [-9.551, 8.899, 15.284], [0.863, 6.813, 15.305], [-6.395, 4.592, 15.36], [-1.306, 3.596, 15.354], [-11.717, 5.721, 15.383], [-9.221, 4.39, 15.992], [3.296, 5.286, 16.034], [1.07, 2.053, 16.125], [-7.211, 7.216, 16.184], [-1.912, 6.266, 16.334], [-4.01, 3.125, 16.345], [-1.547, 1.423, 16.93], [0.572, 4.72, 17.032], [-9.893, 6.877, 17.025], [-4.757, 5.864, 17.122], [-2.839, 9.14, 17.224], [-8.134, 10.272, 17.261], [-5.484, 8.539, 17.83], [-2.357, 4.284, 18.036], [-10.716, 9.554, 17.929], [-7.597, 5.382, 18.029], [-0.152, 7.464, 17.939], [-12.828, 6.511, 18.004], [-3.011, 6.999, 18.893], [-0.02, 2.779, 18.873], [-8.241, 8.068, 18.85], [-5.25, 3.833, 18.866], [2.242, 5.94, 18.873], [-5.99, 11.223, 18.804], [-3.63, 9.68, 19.779], [-0.616, 5.457, 19.745], [-8.878, 10.751, 19.806], [-5.852, 6.539, 19.725], [-2.884, 2.276, 19.707], [-11.112, 7.578, 19.748], [-6.451, 9.21, 20.584], [-3.445, 4.955, 20.624], [1.759, 3.93, 20.634], [-8.746, 6.067, 20.618], [-1.182, 8.126, 20.604], [-0.592, 0.854, 20.691], [-4.087, 7.677, 21.49], [-1.107, 3.5, 21.559], [-9.347, 8.749, 21.52], [-6.356, 4.555, 21.501], [1.132, 6.635, 21.54], [-11.595, 5.598, 21.491], [-1.73, 6.16, 22.395], [1.274, 1.946, 22.438], [-6.968, 7.239, 22.385], [-3.979, 2.996, 22.42], [3.516, 5.106, 22.376], [-4.734, 10.383, 22.39], [-2.331, 8.901, 23.263], [0.583, 4.629, 23.326], [-7.604, 9.889, 23.292], [-4.669, 5.627, 23.293], [-1.622, 1.512, 23.329], [-9.885, 6.762, 23.262]]}, "structure_relaxed_in_r2scan": {"lattice_angstrom": [[4.501, 6.324, 0.0], [-13.502, 6.324, 0.0], [-2.506, -0.911, 39.644]], "species": ["Ga", "Ga", "Ga", "Ga", "Ga", "Ga", "Ga", "Ga", "Ga", "Ga", "Ga", "Ga", "Hf", "Hf", "Hf", "Hf", "Hf", "Hf", "Ga", "Ga", "Ga", "Ga", "Ga", "Ga", "Ga", "Se", "Cd", "Se", "Cd", "Se", "Te", "Te", "Te", "Te", "Cd", "Cd", "Cd", "Cd", "Se", "Cd", "Se", "Cd", "Se", "Cd", "Se", "Cd", "Cd", "Te", "Cd", "Te", "Cd", "Te", "Cd", "Te", "Se", "Cd", "Se", "Cd", "Se", "Cd", "Se", "Cd", "Cd", "Te", "Cd", "Te", "Cd", "Te", "Cd", "Te", "Se", "Cd", "Se", "Cd", "Se", "Cd", "Se", "Cd", "Cd", "Te", "Cd", "Te", "Cd", "Te", "Cd", "Te", "Se", "Cd", "Se", "Cd", "Se", "Cd", "Se", "Cd", "Cd", "Cd", "Cd", "Te", "Te", "Cd", "Te", "Te", "Se", "Cd", "Se", "Se", "Se", "Cd", "Cd", "Cd", "Ga", "Te", "Te", "Ga", "Ga", "Ga", "Te", "Te", "Ga", "Ga", "Hf", "Hf", "Hf", "Hf", "Hf", "Hf", "Ga", "Ga", "Ga", "Ga", "Ga", "Ga", "Ga", "Ga", "Ga", "Ga", "Ga", "Ga", "Ga", "Ga", "Ga", "Ga", "Ga", "Ga", "Hf", "Hf", "Hf", "Hf", "Hf", "Hf", "Ga", "Ga", "Ga", "Ga", "Ga", "Ga", "Ga", "Ga", "Ga", "Ga", "Ga", "Ga", "Ga", "Ga", "Ga", "Ga", "Ga", "Ga", "Hf", "Hf", "Hf", "Hf", "Hf", "Hf", "Ga", "Ga", "Ga", "Ga", "Ga", "Ga"], "cartesian_positions_angstrom": [[-2.558, 9.148, -15.481], [-10.315, 7.106, -15.422], [-7.913, 10.333, -15.386], [-2.003, 1.883, -15.382], [-5.185, 6.249, -15.361], [0.264, 5.062, -15.313], [-13.053, 6.676, -14.662], [-0.272, 7.732, -14.577], [-2.595, 4.542, -14.504], [-10.896, 9.872, -14.422], [-5.506, 8.894, -14.495], [-7.881, 5.574, -14.512], [-8.568, 8.294, -13.739], [-5.387, 4.175, -13.665], [-3.286, 7.173, -13.667], [-0.228, 3.017, -13.519], [2.088, 6.205, -13.495], [-10.676, 5.188, -13.471], [-3.625, 9.876, -12.887], [-1.021, 5.917, -12.827], [-3.16, 2.528, -12.834], [-6.413, 6.997, -12.809], [-9.022, 10.873, -12.803], [-11.197, 7.86, -12.768], [0.039, 0.615, -12.097], [-4.622, 5.863, -11.645], [-1.417, 8.54, -11.526], [0.668, 4.821, -11.509], [-7.243, 9.261, -11.283], [-9.567, 4.586, -11.095], [-2.292, 1.771, -9.269], [-11.242, 8.145, -9.269], [-2.094, 7.776, -8.912], [-6.956, 7.864, -8.863], [0.267, 6.172, -8.768], [-9.278, 6.227, -8.867], [-4.549, 6.438, -8.871], [-0.001, 0.438, -8.501], [-9.014, 4.692, -6.715], [-6.79, 9.643, -6.703], [-4.498, 4.768, -6.772], [-6.715, 3.286, -6.758], [-9.022, 11.115, -6.748], [2.298, 3.174, -6.828], [0.018, 4.617, -6.672], [-2.302, 3.178, -6.848], [-9.002, 6.213, -4.5], [-6.751, 7.905, -4.5], [-4.501, 6.213, -4.5], [-2.25, 7.905, -4.5], [-9.002, 12.537, -4.5], [-11.252, 7.905, -4.5], [0.0, 6.213, -4.5], [-2.25, 1.58, -4.5], [-9.002, 4.744, -2.25], [-6.751, 9.598, -2.25], [-4.501, 4.744, -2.25], [-6.751, 3.273, -2.25], [-9.002, 11.068, -2.25], [2.25, 3.273, -2.25], [0.0, 4.744, -2.25], [-2.25, 3.273, -2.25], [-9.002, 6.213, 0.0], [-6.751, 7.905, 0.0], [-4.501, 6.213, 0.0], [-2.25, 7.905, 0.0], [-9.002, 12.537, 0.0], [-11.252, 7.905, 0.0], [0.0, 6.213, 0.0], [-2.25, 1.58, 0.0], [-9.002, 4.744, 2.25], [-6.751, 9.598, 2.25], [-4.501, 4.744, 2.25], [-6.751, 3.273, 2.25], [-9.002, 11.068, 2.25], [2.25, 3.273, 2.25], [0.0, 4.744, 2.25], [-2.25, 3.273, 2.25], [-9.002, 6.213, 4.5], [-6.751, 7.905, 4.5], [-4.501, 6.213, 4.5], [-2.25, 7.905, 4.5], [-9.002, 12.537, 4.5], [-11.252, 7.905, 4.5], [0.0, 6.213, 4.5], [-2.25, 1.58, 4.5], [-9.067, 4.807, 6.794], [-6.777, 9.59, 6.784], [-4.567, 4.738, 6.705], [-6.851, 3.332, 6.711], [-9.006, 11.08, 6.751], [2.316, 3.148, 6.876], [0.039, 4.624, 6.636], [-2.292, 3.319, 6.697], [0.002, 6.177, 8.756], [-13.424, 6.345, 8.906], [-4.642, 6.286, 8.867], [-2.291, 1.562, 8.868], [-2.272, 7.788, 8.811], [-9.088, 6.233, 9.108], [-6.854, 7.982, 9.125], [-11.244, 8.063, 9.324], [-0.125, 4.78, 11.032], [-2.385, 3.369, 10.993], [-8.773, 4.418, 11.1], [-9.054, 11.211, 11.18], [-4.615, 4.829, 11.09], [-6.53, 2.951, 11.115], [-6.773, 9.793, 11.308], [2.226, 3.426, 11.94], [-5.314, 6.17, 13.163], [-10.2, 6.983, 13.162], [-1.983, 1.662, 13.238], [-0.706, 5.407, 13.367], [-8.988, 12.502, 13.366], [-8.102, 5.363, 13.43], [-1.746, 8.308, 13.783], [-6.82, 9.326, 14.178], [1.573, 4.011, 14.508], [-3.469, 5.033, 14.619], [-4.302, 7.778, 15.227], [-9.556, 8.817, 15.265], [0.892, 6.745, 15.338], [-6.351, 4.53, 15.365], [-1.287, 3.582, 15.374], [-11.687, 5.674, 15.357], [-9.131, 4.273, 16.117], [3.345, 5.238, 15.932], [1.071, 1.993, 16.12], [-7.213, 7.12, 16.194], [-1.865, 6.219, 16.35], [-3.965, 3.061, 16.354], [-1.464, 1.336, 16.892], [0.579, 4.679, 17.111], [-9.891, 6.83, 17.024], [-4.703, 5.822, 17.136], [-2.496, 8.89, 17.108], [-8.115, 10.204, 17.241], [-5.398, 8.462, 17.868], [-2.328, 4.236, 18.052], [-10.7, 9.505, 17.945], [-7.525, 5.279, 18.05], [-0.046, 7.382, 18.023], [-12.778, 6.436, 18.041], [-2.94, 6.946, 18.925], [0.009, 2.697, 18.906], [-8.21, 8.0, 18.842], [-5.219, 3.762, 18.875], [2.307, 5.898, 18.899], [-5.968, 11.163, 18.779], [-3.615, 9.613, 19.733], [-0.581, 5.398, 19.798], [-8.877, 10.676, 19.801], [-5.803, 6.478, 19.787], [-2.828, 2.235, 19.761], [-11.049, 7.545, 19.769], [-6.437, 9.167, 20.599], [-3.45, 4.915, 20.65], [1.748, 3.884, 20.688], [-8.691, 5.981, 20.619], [-1.175, 8.11, 20.673], [-0.444, 0.733, 20.702], [-4.043, 7.647, 21.534], [-1.077, 3.424, 21.586], [-9.312, 8.684, 21.537], [-6.333, 4.492, 21.536], [1.167, 6.601, 21.581], [-11.568, 5.541, 21.515], [-1.708, 6.099, 22.423], [1.296, 1.893, 22.497], [-6.947, 7.187, 22.424], [-3.952, 2.963, 22.457], [3.53, 5.039, 22.402], [-4.714, 10.318, 22.427], [-2.319, 8.845, 23.293], [0.626, 4.59, 23.343], [-7.595, 9.87, 23.305], [-4.632, 5.597, 23.326], [-1.624, 1.446, 23.327], [-9.892, 6.686, 23.29]]}}, {"contact_face": "(103)", "contact_strains_percent": [4.5, -3.8], "area_angstrom2": 56.9, "formula": "Cd19Ga32Hf13Se13Te11", "electron_barrier_eV": -0.1, "hole_barrier_eV": 1.2, "interface_energy_J_per_m2": 0.77, "k_mesh": [4, 4, 1], "largest_force_eV_per_angstrom": 0.106, "relaxation_settled": true, "thickest_mixed_layer_angstrom": 1.4, "contact_atoms": 45, "contact_atoms_over_3.6_angstrom_from_the_semiconductors": 27, "structure_from_the_learned_potential": {"lattice_angstrom": [[4.501, 6.324, 0.0], [-4.501, 6.324, 0.0], [-2.943, -0.258, 37.992]], "species": ["Hf", "Hf", "Ga", "Ga", "Ga", "Ga", "Ga", "Ga", "Hf", "Hf", "Ga", "Ga", "Te", "Se", "Hf", "Te", "Se", "Cd", "Te", "Cd", "Se", "Cd", "Se", "Cd", "Cd", "Te", "Cd", "Te", "Se", "Cd", "Se", "Cd", "Cd", "Te", "Cd", "Te", "Se", "Cd", "Se", "Cd", "Cd", "Te", "Cd", "Te", "Se", "Cd", "Se", "Cd", "Cd", "Cd", "Te", "Te", "Se", "Se", "Hf", "Cd", "Se", "Hf", "Ga", "Ga", "Ga", "Ga", "Ga", "Ga", "Hf", "Hf", "Ga", "Ga", "Ga", "Ga", "Ga", "Ga", "Hf", "Hf", "Ga", "Ga", "Ga", "Ga", "Ga", "Ga", "Hf", "Hf", "Ga", "Ga", "Ga", "Ga", "Ga", "Ga"], "cartesian_positions_angstrom": [[-1.823, 3.961, -15.717], [-4.105, 7.099, -15.706], [0.458, 5.823, -15.223], [-1.872, 8.986, -15.144], [0.242, 10.738, -14.671], [2.604, 7.73, -14.432], [-1.936, 6.55, -14.151], [0.387, 3.316, -14.003], [2.521, 5.164, -13.236], [0.235, 8.317, -13.306], [-0.307, 5.517, -12.623], [-2.042, 3.499, -12.551], [-4.188, 6.957, -12.494], [-1.186, 9.545, -11.487], [0.661, 3.31, -11.093], [1.638, 6.168, -10.422], [-1.615, 3.342, -9.676], [-0.903, 5.871, -9.061], [-2.939, 7.789, -8.924], [3.852, 6.051, -8.664], [-0.029, 10.838, -6.649], [2.129, 3.215, -6.738], [0.035, 4.872, -6.719], [-2.086, 3.223, -6.839], [0.0, 12.537, -4.5], [-2.25, 7.905, -4.5], [0.0, 6.213, -4.5], [2.25, 7.905, -4.5], [0.0, 11.068, -2.25], [2.25, 3.273, -2.25], [0.0, 4.744, -2.25], [-2.25, 3.273, -2.25], [0.0, 12.537, 0.0], [-2.25, 7.905, 0.0], [0.0, 6.213, 0.0], [2.25, 7.905, 0.0], [0.0, 11.068, 2.25], [2.25, 3.273, 2.25], [0.0, 4.744, 2.25], [-2.25, 3.273, 2.25], [0.0, 12.537, 4.5], [-2.25, 7.905, 4.5], [0.0, 6.213, 4.5], [2.25, 7.905, 4.5], [0.002, 11.038, 6.744], [2.243, 3.244, 6.763], [-0.025, 4.668, 6.655], [-2.272, 3.187, 6.83], [0.026, 6.281, 8.737], [4.471, 6.308, 8.862], [-2.228, 7.939, 9.084], [2.235, 7.926, 9.197], [0.232, 4.2, 10.533], [0.035, 10.695, 10.879], [-2.132, 9.541, 11.675], [2.4, 9.058, 11.914], [-0.995, 7.224, 12.18], [0.114, 5.018, 12.987], [0.227, 10.691, 13.415], [2.721, 6.372, 12.934], [0.279, 2.28, 13.718], [-2.228, 6.038, 14.166], [2.369, 4.176, 14.514], [-0.114, 8.199, 14.39], [-2.145, 3.19, 14.988], [-0.106, 0.079, 15.334], [-0.121, 4.919, 15.852], [-2.303, 8.199, 15.849], [1.705, 6.622, 15.405], [0.227, 10.257, 16.581], [-0.078, 2.513, 16.913], [-2.286, 5.74, 17.027], [-0.002, 7.554, 17.422], [2.214, 4.43, 17.471], [2.226, 9.393, 18.138], [4.365, 6.366, 18.138], [-0.031, 5.083, 18.804], [-2.326, 8.181, 18.67], [2.081, 6.963, 19.255], [-0.148, 10.054, 19.329], [-2.416, 5.632, 19.903], [-0.134, 2.485, 19.91], [-0.189, 7.55, 20.497], [2.077, 4.312, 20.484], [2.037, 9.39, 21.08], [4.177, 6.184, 20.934], [-0.24, 5.013, 21.681], [-2.5, 8.099, 21.714]]}, "structure_relaxed_in_r2scan": {"lattice_angstrom": [[4.501, 6.324, 0.0], [-4.501, 6.324, 0.0], [-2.996, -0.305, 37.999]], "species": ["Hf", "Hf", "Ga", "Ga", "Ga", "Ga", "Ga", "Ga", "Hf", "Hf", "Ga", "Ga", "Te", "Se", "Hf", "Te", "Se", "Cd", "Te", "Cd", "Se", "Cd", "Se", "Cd", "Cd", "Te", "Cd", "Te", "Se", "Cd", "Se", "Cd", "Cd", "Te", "Cd", "Te", "Se", "Cd", "Se", "Cd", "Cd", "Te", "Cd", "Te", "Se", "Cd", "Se", "Cd", "Cd", "Cd", "Te", "Te", "Se", "Se", "Hf", "Cd", "Se", "Hf", "Ga", "Ga", "Ga", "Ga", "Ga", "Ga", "Hf", "Hf", "Ga", "Ga", "Ga", "Ga", "Ga", "Ga", "Hf", "Hf", "Ga", "Ga", "Ga", "Ga", "Ga", "Ga", "Hf", "Hf", "Ga", "Ga", "Ga", "Ga", "Ga", "Ga"], "cartesian_positions_angstrom": [[-1.798, 3.99, -15.697], [-4.079, 7.129, -15.696], [0.499, 5.831, -15.245], [-1.842, 8.991, -15.186], [0.306, 10.819, -14.598], [2.609, 7.765, -14.435], [-1.94, 6.546, -14.148], [0.409, 3.298, -13.998], [2.529, 5.179, -13.216], [0.229, 8.358, -13.323], [-0.31, 5.49, -12.68], [-2.055, 3.539, -12.582], [-4.187, 6.893, -12.47], [-1.23, 9.52, -11.507], [0.599, 3.286, -11.106], [1.63, 6.097, -10.385], [-1.66, 3.272, -9.628], [-0.92, 5.811, -9.099], [-2.919, 7.784, -8.917], [3.83, 6.108, -8.612], [-0.033, 10.837, -6.619], [2.126, 3.224, -6.758], [0.024, 4.863, -6.699], [-2.084, 3.192, -6.886], [0.0, 12.537, -4.5], [-2.25, 7.905, -4.5], [0.0, 6.213, -4.5], [2.25, 7.905, -4.5], [0.0, 11.068, -2.25], [2.25, 3.273, -2.25], [0.0, 4.744, -2.25], [-2.25, 3.273, -2.25], [0.0, 12.537, 0.0], [-2.25, 7.905, 0.0], [0.0, 6.213, 0.0], [2.25, 7.905, 0.0], [0.0, 11.068, 2.25], [2.25, 3.273, 2.25], [0.0, 4.744, 2.25], [-2.25, 3.273, 2.25], [0.0, 12.537, 4.5], [-2.25, 7.905, 4.5], [0.0, 6.213, 4.5], [2.25, 7.905, 4.5], [-0.0, 11.029, 6.72], [2.244, 3.232, 6.794], [-0.009, 4.675, 6.642], [-2.259, 3.202, 6.828], [0.054, 6.275, 8.753], [4.453, 6.287, 8.859], [-2.226, 7.892, 9.085], [2.244, 7.944, 9.17], [0.218, 4.176, 10.485], [0.038, 10.716, 10.901], [-2.148, 9.548, 11.632], [2.424, 9.07, 11.905], [-0.966, 7.268, 12.258], [0.097, 4.983, 12.969], [0.189, 10.709, 13.435], [2.686, 6.407, 12.974], [0.343, 2.261, 13.688], [-2.263, 5.998, 14.114], [2.349, 4.238, 14.536], [-0.071, 8.27, 14.454], [-2.092, 3.251, 14.946], [-0.094, 0.073, 15.346], [-0.058, 4.914, 15.836], [-2.278, 8.212, 15.838], [1.744, 6.676, 15.455], [0.237, 10.25, 16.561], [-0.078, 2.502, 16.936], [-2.264, 5.732, 17.015], [-0.014, 7.567, 17.422], [2.237, 4.443, 17.484], [2.21, 9.406, 18.146], [4.341, 6.344, 18.162], [-0.072, 5.036, 18.726], [-2.314, 8.186, 18.709], [2.062, 6.934, 19.275], [-0.168, 10.114, 19.334], [-2.426, 5.615, 19.891], [-0.146, 2.472, 19.904], [-0.196, 7.521, 20.513], [2.06, 4.321, 20.49], [1.983, 9.355, 21.018], [4.203, 6.208, 20.997], [-0.265, 4.976, 21.646], [-2.502, 8.102, 21.696]]}}, {"contact_face": "(001)", "contact_strains_percent": [0.6, -5.0], "area_angstrom2": 85.4, "formula": "Cd37Ga59Hf24Se20Te21", "electron_barrier_eV": 0.03, "hole_barrier_eV": 1.07, "interface_energy_J_per_m2": 0.89, "k_mesh": [4, 2, 1], "largest_force_eV_per_angstrom": 0.091, "relaxation_settled": true, "thickest_mixed_layer_angstrom": 0.0, "contact_atoms": 83, "contact_atoms_over_3.6_angstrom_from_the_semiconductors": 60, "structure_from_the_learned_potential": {"lattice_angstrom": [[4.501, 6.324, 0.0], [-9.002, 6.324, 0.0], [-3.249, -1.494, 45.863]], "species": ["Ga", "Ga", "Ga", "Ga", "Ga", "Ga", "Ga", "Ga", "Ga", "Ga", "Ga", "Ga", "Ga", "Ga", "Ga", "Hf", "Hf", "Hf", "Hf", "Hf", "Hf", "Ga", "Ga", "Ga", "Se", "Te", "Te", "Cd", "Cd", "Te", "Cd", "Se", "Se", "Cd", "Se", "Cd", "Te", "Te", "Te", "Cd", "Cd", "Cd", "Se", "Cd", "Se", "Cd", "Se", "Cd", "Cd", "Te", "Cd", "Te", "Cd", "Te", "Se", "Cd", "Se", "Cd", "Se", "Cd", "Cd", "Te", "Cd", "Te", "Cd", "Te", "Se", "Cd", "Se", "Cd", "Se", "Cd", "Cd", "Te", "Cd", "Te", "Cd", "Te", "Se", "Cd", "Se", "Cd", "Se", "Cd", "Cd", "Cd", "Te", "Cd", "Te", "Te", "Cd", "Se", "Se", "Cd", "Se", "Cd", "Cd", "Cd", "Te", "Te", "Se", "Te", "Ga", "Ga", "Hf", "Hf", "Hf", "Hf", "Hf", "Hf", "Ga", "Ga", "Ga", "Ga", "Ga", "Ga", "Ga", "Ga", "Ga", "Ga", "Ga", "Ga", "Ga", "Ga", "Ga", "Ga", "Ga", "Ga", "Ga", "Ga", "Ga", "Hf", "Hf", "Hf", "Hf", "Hf", "Hf", "Ga", "Ga", "Ga", "Ga", "Ga", "Ga", "Ga", "Ga", "Ga", "Ga", "Ga", "Ga", "Ga", "Ga", "Ga", "Ga", "Ga", "Ga", "Hf", "Hf", "Hf", "Hf", "Hf", "Hf"], "cartesian_positions_angstrom": [[-5.592, 7.111, -18.453], [-5.253, 4.462, -18.442], [-0.021, 5.514, -18.446], [2.656, 6.041, -18.419], [-8.261, 6.546, -18.402], [0.343, 2.915, -18.416], [-5.977, 9.778, -18.404], [-0.393, 8.191, -18.412], [-2.59, 4.99, -18.405], [-2.962, 7.652, -18.41], [-2.24, 2.394, -18.41], [-3.366, 10.26, -18.366], [-4.132, 6.031, -16.386], [1.112, 7.088, -16.44], [-7.102, 8.158, -16.415], [1.483, 4.465, -16.164], [-3.737, 3.416, -16.155], [-6.751, 5.529, -16.148], [-1.513, 6.592, -16.139], [-0.743, 1.318, -16.058], [-4.459, 8.657, -16.038], [-4.888, 11.312, -15.939], [-1.83, 9.245, -15.936], [-1.119, 3.979, -15.916], [-8.13, 6.583, -14.159], [-6.248, 9.587, -13.904], [-2.522, 2.151, -13.786], [-4.722, 5.159, -13.713], [0.24, 5.98, -13.666], [-2.832, 7.584, -13.646], [-2.474, 9.474, -11.318], [-4.41, 11.23, -11.185], [0.028, 4.91, -11.234], [-2.172, 3.4, -11.224], [-4.639, 4.54, -11.153], [2.353, 3.588, -10.982], [-2.162, 1.616, -9.05], [-6.752, 7.939, -9.029], [-2.31, 7.832, -9.042], [-4.567, 6.168, -8.987], [-4.439, 12.491, -8.908], [0.045, 6.335, -8.926], [-4.528, 4.706, -6.746], [-2.266, 9.535, -6.783], [-4.492, 11.035, -6.695], [2.249, 3.26, -6.743], [0.01, 4.756, -6.758], [-2.245, 3.266, -6.76], [-4.501, 6.213, -4.5], [-2.25, 7.905, -4.5], [-4.501, 12.537, -4.5], [-6.751, 7.905, -4.5], [0.0, 6.213, -4.5], [2.25, 7.905, -4.5], [-4.501, 4.744, -2.25], [-2.25, 9.598, -2.25], [-4.501, 11.068, -2.25], [2.25, 3.273, -2.25], [0.0, 4.744, -2.25], [-2.25, 3.273, -2.25], [-4.501, 6.213, 0.0], [-2.25, 7.905, 0.0], [-4.501, 12.537, 0.0], [-6.751, 7.905, 0.0], [0.0, 6.213, 0.0], [2.25, 7.905, 0.0], [-4.501, 4.744, 2.25], [-2.25, 9.598, 2.25], [-4.501, 11.068, 2.25], [2.25, 3.273, 2.25], [0.0, 4.744, 2.25], [-2.25, 3.273, 2.25], [-4.501, 6.213, 4.5], [-2.25, 7.905, 4.5], [-4.501, 12.537, 4.5], [-6.751, 7.905, 4.5], [0.0, 6.213, 4.5], [2.25, 7.905, 4.5], [-4.513, 4.734, 6.779], [-2.269, 9.592, 6.74], [-4.495, 11.098, 6.768], [2.3, 3.232, 6.764], [0.01, 4.653, 6.644], [-2.272, 3.221, 6.787], [-0.02, 0.087, 8.893], [0.085, 6.121, 8.831], [-2.234, 7.799, 8.945], [-4.538, 6.187, 9.038], [-6.695, 7.966, 9.093], [-2.315, 1.647, 9.119], [-2.265, 9.824, 10.783], [-0.039, 4.795, 11.056], [-4.449, 11.237, 11.165], [2.236, 3.553, 11.188], [-4.492, 4.707, 11.338], [-2.12, 3.213, 11.548], [-5.721, 5.182, 13.648], [-4.091, 12.145, 13.673], [1.603, 7.663, 13.677], [-6.707, 8.522, 13.736], [-0.737, 4.63, 14.154], [-2.486, 8.238, 14.663], [-5.479, 10.395, 15.867], [-1.797, 2.995, 15.875], [0.872, 3.5, 16.03], [-5.031, 7.739, 16.075], [0.054, 8.73, 16.084], [-2.838, 10.784, 16.093], [3.091, 6.687, 16.109], [-2.125, 5.73, 16.125], [-4.717, 5.072, 16.23], [-7.759, 7.153, 16.304], [0.5, 6.144, 16.357], [-3.979, 9.286, 18.306], [-6.595, 8.774, 18.337], [-3.257, 4.032, 18.344], [-0.264, 1.93, 18.341], [2.048, 5.052, 18.353], [-1.384, 9.812, 18.362], [-0.647, 4.532, 18.35], [-6.209, 6.121, 18.357], [1.648, 7.755, 18.366], [-4.37, 11.913, 18.358], [-3.611, 6.699, 18.384], [-1.039, 7.245, 18.384], [3.133, 6.664, 20.605], [-2.867, 10.878, 20.56], [0.131, 8.774, 20.622], [0.886, 3.497, 20.612], [-5.119, 7.721, 20.618], [-2.123, 5.612, 20.573], [0.506, 6.132, 20.604], [-5.488, 10.352, 20.646], [-2.498, 8.25, 20.662], [-1.742, 2.977, 20.629], [-7.744, 7.188, 20.621], [-4.745, 5.086, 20.657], [1.635, 7.716, 22.888], [-4.368, 11.939, 22.895], [-1.375, 9.832, 22.886], [-0.62, 4.561, 22.888], [-6.622, 8.774, 22.889], [-3.616, 6.667, 22.892], [2.004, 5.091, 22.909], [-3.991, 9.307, 22.918], [-0.992, 7.189, 22.907], [-0.242, 1.92, 22.915], [-6.252, 6.142, 22.913], [-3.239, 4.035, 22.916], [0.505, 6.14, 25.165], [-5.497, 10.357, 25.152], [-2.489, 8.245, 25.153], [-1.742, 2.977, 25.152], [-7.74, 7.194, 25.165], [-4.746, 5.09, 25.139], [-2.12, 5.612, 25.192], [0.884, 3.502, 25.187], [-5.117, 7.726, 25.166], [0.133, 8.778, 25.153], [3.131, 6.669, 25.216], [-2.866, 10.879, 25.182]]}, "structure_relaxed_in_r2scan": {"lattice_angstrom": [[4.501, 6.324, 0.0], [-9.002, 6.324, 0.0], [-3.252, -1.513, 45.957]], "species": ["Ga", "Ga", "Ga", "Ga", "Ga", "Ga", "Ga", "Ga", "Ga", "Ga", "Ga", "Ga", "Ga", "Ga", "Ga", "Hf", "Hf", "Hf", "Hf", "Hf", "Hf", "Ga", "Ga", "Ga", "Se", "Te", "Te", "Cd", "Cd", "Te", "Cd", "Se", "Se", "Cd", "Se", "Cd", "Te", "Te", "Te", "Cd", "Cd", "Cd", "Se", "Cd", "Se", "Cd", "Se", "Cd", "Cd", "Te", "Cd", "Te", "Cd", "Te", "Se", "Cd", "Se", "Cd", "Se", "Cd", "Cd", "Te", "Cd", "Te", "Cd", "Te", "Se", "Cd", "Se", "Cd", "Se", "Cd", "Cd", "Te", "Cd", "Te", "Cd", "Te", "Se", "Cd", "Se", "Cd", "Se", "Cd", "Cd", "Cd", "Te", "Cd", "Te", "Te", "Cd", "Se", "Se", "Cd", "Se", "Cd", "Cd", "Cd", "Te", "Te", "Se", "Te", "Ga", "Ga", "Hf", "Hf", "Hf", "Hf", "Hf", "Hf", "Ga", "Ga", "Ga", "Ga", "Ga", "Ga", "Ga", "Ga", "Ga", "Ga", "Ga", "Ga", "Ga", "Ga", "Ga", "Ga", "Ga", "Ga", "Ga", "Ga", "Ga", "Hf", "Hf", "Hf", "Hf", "Hf", "Hf", "Ga", "Ga", "Ga", "Ga", "Ga", "Ga", "Ga", "Ga", "Ga", "Ga", "Ga", "Ga", "Ga", "Ga", "Ga", "Ga", "Ga", "Ga", "Hf", "Hf", "Hf", "Hf", "Hf", "Hf"], "cartesian_positions_angstrom": [[-5.594, 7.118, -18.521], [-5.241, 4.456, -18.441], [-0.011, 5.523, -18.444], [2.637, 6.063, -18.453], [-8.266, 6.544, -18.413], [0.359, 2.906, -18.475], [-5.961, 9.778, -18.423], [-0.356, 8.186, -18.445], [-2.588, 4.989, -18.462], [-2.942, 7.671, -18.445], [-2.219, 2.395, -18.431], [-3.354, 10.259, -18.404], [-4.105, 6.044, -16.345], [1.104, 7.128, -16.257], [-7.09, 8.174, -16.388], [1.471, 4.502, -16.204], [-3.71, 3.444, -16.173], [-6.739, 5.509, -16.198], [-1.492, 6.565, -16.163], [-0.747, 1.324, -16.11], [-4.438, 8.687, -16.064], [-4.893, 11.326, -15.753], [-1.789, 9.224, -15.854], [-1.117, 3.977, -15.694], [-8.082, 6.56, -14.191], [-6.254, 9.62, -13.948], [-2.458, 2.136, -13.769], [-4.736, 5.078, -13.74], [0.175, 5.894, -13.648], [-2.862, 7.631, -13.664], [-2.473, 9.491, -11.335], [-4.427, 11.234, -11.181], [0.012, 4.878, -11.181], [-2.212, 3.395, -11.201], [-4.644, 4.559, -11.145], [2.348, 3.591, -10.992], [-2.182, 1.607, -9.027], [-6.758, 7.929, -9.039], [-2.313, 7.842, -9.043], [-4.566, 6.166, -8.986], [-4.454, 12.483, -8.905], [0.027, 6.321, -8.907], [-4.529, 4.713, -6.737], [-2.265, 9.547, -6.792], [-4.496, 11.033, -6.686], [2.248, 3.258, -6.761], [0.008, 4.749, -6.741], [-2.252, 3.279, -6.761], [-4.501, 6.213, -4.5], [-2.25, 7.905, -4.5], [-4.501, 12.537, -4.5], [-6.751, 7.905, -4.5], [0.0, 6.213, -4.5], [2.25, 7.905, -4.5], [-4.501, 4.744, -2.25], [-2.25, 9.598, -2.25], [-4.501, 11.068, -2.25], [2.25, 3.273, -2.25], [0.0, 4.744, -2.25], [-2.25, 3.273, -2.25], [-4.501, 6.213, 0.0], [-2.25, 7.905, 0.0], [-4.501, 12.537, 0.0], [-6.751, 7.905, 0.0], [0.0, 6.213, 0.0], [2.25, 7.905, 0.0], [-4.501, 4.744, 2.25], [-2.25, 9.598, 2.25], [-4.501, 11.068, 2.25], [2.25, 3.273, 2.25], [0.0, 4.744, 2.25], [-2.25, 3.273, 2.25], [-4.501, 6.213, 4.5], [-2.25, 7.905, 4.5], [-4.501, 12.537, 4.5], [-6.751, 7.905, 4.5], [0.0, 6.213, 4.5], [2.25, 7.905, 4.5], [-4.522, 4.74, 6.772], [-2.273, 9.595, 6.757], [-4.502, 11.095, 6.747], [2.288, 3.25, 6.765], [0.003, 4.667, 6.646], [-2.28, 3.237, 6.8], [-0.059, 0.085, 8.864], [0.071, 6.15, 8.824], [-2.252, 7.821, 8.972], [-4.535, 6.162, 9.055], [-6.714, 7.935, 9.055], [-2.328, 1.682, 9.141], [-2.242, 9.806, 10.868], [-0.066, 4.848, 11.058], [-4.482, 11.186, 11.082], [2.173, 3.566, 11.101], [-4.504, 4.75, 11.377], [-2.116, 3.241, 11.618], [-5.815, 5.45, 13.611], [-4.263, 12.029, 13.612], [1.631, 7.591, 13.669], [-6.616, 8.571, 13.68], [-0.764, 4.61, 14.158], [-2.48, 8.239, 14.575], [-5.508, 10.387, 15.763], [-1.852, 3.005, 15.747], [0.868, 3.43, 15.984], [-4.986, 7.745, 16.059], [0.002, 8.696, 16.049], [-2.844, 10.755, 16.052], [3.127, 6.694, 16.099], [-2.134, 5.781, 16.078], [-4.702, 5.055, 16.139], [-7.71, 7.11, 16.083], [0.529, 6.087, 16.341], [-3.965, 9.26, 18.278], [-6.585, 8.759, 18.295], [-3.261, 4.019, 18.342], [-0.238, 1.892, 18.325], [2.054, 5.042, 18.339], [-1.388, 9.805, 18.356], [-0.651, 4.511, 18.3], [-6.204, 6.124, 18.346], [1.64, 7.743, 18.352], [-4.336, 11.898, 18.31], [-3.597, 6.675, 18.383], [-1.023, 7.226, 18.376], [3.148, 6.651, 20.61], [-2.861, 10.87, 20.58], [0.142, 8.763, 20.647], [0.901, 3.487, 20.584], [-5.108, 7.709, 20.639], [-2.112, 5.601, 20.613], [0.517, 6.121, 20.632], [-5.478, 10.34, 20.61], [-2.482, 8.24, 20.671], [-1.723, 2.964, 20.628], [-7.736, 7.184, 20.641], [-4.736, 5.072, 20.638], [1.654, 7.71, 22.919], [-4.352, 11.93, 22.916], [-1.362, 9.819, 22.923], [-0.602, 4.546, 22.921], [-6.61, 8.761, 22.918], [-3.609, 6.658, 22.931], [2.018, 5.074, 22.916], [-3.99, 9.302, 22.927], [-0.981, 7.18, 22.922], [-0.228, 1.916, 22.918], [-6.227, 6.122, 22.918], [-3.221, 4.024, 22.925], [0.515, 6.127, 25.213], [-5.488, 10.342, 25.233], [-2.483, 8.237, 25.217], [-1.73, 2.967, 25.233], [-7.731, 7.187, 25.195], [-4.734, 5.075, 25.212], [-2.106, 5.602, 25.214], [0.897, 3.494, 25.216], [-5.114, 7.71, 25.212], [0.146, 8.767, 25.203], [3.141, 6.656, 25.213], [-2.86, 10.873, 25.203]]}}], "notes_on_the_results": {"notes": ["in cells 1, 2, 3 and 4 the two interfaces together are rich in the semiconductor's anions, as the search could choose among a face's endings and add atoms; a real contact with fewer to draw on could have another barrier", "at electron barriers under 0.14 eV the Fermi level is inside r²SCAN's own conduction band, whose electrons may hold the barrier up", "the search could add or remove atoms at the chemical potentials given, as if from a reservoir, and the interface energy includes what that gained; had the two crystals been their only source, with pure elements left over or the alloy's proportions shifted, the same cells would give 1.31 J/m², or less if those elements reacted in turn"]}, "run_times": ["structure search with the learned potential PET-MAD, 4 runs (88 to 184 atoms): 600 to 1,150 s each on 16 vCPUs (AMD EPYC).", "r²SCAN relaxation in our DFT code, 2 runs (180 to 184 atoms): 611 to 621 s each on 60 vCPUs (AMD EPYC).", "r²SCAN single point in our DFT code (184 atoms): 1,025 s on 60 vCPUs (AMD EPYC).", "r²SCAN single point in our DFT code, 2 runs (161 to 180 atoms): 202 to 301 s each on 60 vCPUs (AMD EPYC, Intel Xeon).", "r²SCAN relaxation in our DFT code, 2 runs (88 to 161 atoms): 244 to 717 s each on 16 vCPUs (Intel Xeon).", "r²SCAN single point in our DFT code (88 atoms): 205 s on 16 vCPUs (AMD EPYC)."]}